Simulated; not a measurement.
{"formula": "Li2WF6", "space_group": "P4_2/mnm", "property": "magnetic ordering temperature, exchange couplings and magnons", "method": {"name": "r²SCAN+U (U = 3 eV on W) fit to collinear orders' energies, with a classical Monte Carlo", "program": "The DFT code and UppASD 6.0.2", "known_error": "On oxides and fluorides with a U it was mostly too low, and came within a quarter of the measured ordering temperature for 7 of 9 in our first test but only 1 of 11 in a second, where it gave 0.1 to 2 times the measured one, and it was far too high for a ferromagnetic iodide."}, "notes": ["These values belong to the calculated collinear order, which may well not be the real one, and another order would have others.", "The couplings are from the energies of collinear orders, with the relaxed crystal held. 13 runs were made, in cells of up to 36 atoms. The k-meshes have 24 to 75 points.", "The model leaves out anisotropy, which can hold a collinear order against a small gain.", "The Curie–Weiss temperature is much rougher than an ordering temperature, and can have the wrong sign where couplings compete.", "A coupling's neighbours are the number of such pairs that an atom of its first site has, on average.", "With the same couplings, quantum spins S would have mean-field and Curie–Weiss temperatures (S + 1)/S times as large as these classical ones.", "With a U the couplings and magnons may still be too strong. Classical spins order too low, which can hide that in the temperature.", "The values leave out spin–orbit coupling.", "The remaining notes are on the crystal's structure and ground state.", "The gap in r²SCAN+U may be too narrow, but a U on Mo or W can also open a gap in a crystal that is really a metal.", "The magnetic orders were compared without spin–orbit coupling, which is strong on W, and can change which is lowest.", "r²SCAN+U can choose the wrong magnetic order, or give one to a crystal that really has none."], "caution": "Some of these results are doubtful; see the notes after them.", "values": {"curie_temperature_K": null, "mean_field_temperature_K": null, "curie_weiss_temperature_K": 0.85, "model_keeps_the_order": false, "magnon_bandwidth_meV": null, "mean_spins_with_what_they_induce_μB": {"W": 2.0}, "chief_couplings": [{"pair": "W–W", "distance_Å": 4.64, "neighbours": 4, "J_meV": 0.09}, {"pair": "W–W", "distance_Å": 5.69, "neighbours": 8, "J_meV": -0.01}, {"pair": "W–W", "distance_Å": 6.56, "neighbours": 2, "J_meV": -0.03}, {"pair": "W–W", "distance_Å": 9.3, "neighbours": 2, "J_meV": 0.0}]}, "structure": {"cell": {"a": 4.64, "c": 9.304}, "sites": [["Li", "4e", 0, 0, 0.3354], ["W", "2a", 0, 0, 0], ["F", "4f", 0.299, 0.299, 0], ["F", "8j", 0.3072, 0.3072, 0.335]], "relaxed_in": "r²SCAN+U (U = 3 eV on W)", "starting_structure": "a calculated one from the Alexandria database"}, "ground_state": {"method": "r²SCAN+U", "program": "dft", "energy_above_hull_meV_per_atom": 0, "magnetic_order": "ferromagnetic", "kind_of_order_is_decided_in_this_method": false}, "notes_on_the_results": {"notes": ["They are fitted to E = −Σ J e·e over pairs of unit vectors, so a positive J favours parallel spins. There are 4 couplings, out to 9.3 Å, which take in those of longer bonds. The fit has no separate term for 3 bonds within that reach, the shortest at 6.56 Å, so their couplings are either missing or taken in by others. The fit misses the energies by 0.00 meV per spin, where those energies span 0.42 meV per spin. One of the orders lies 0.09 meV per spin below the calculated order.", "All of one atom's couplings add up to: W +0.22 meV.", "Cooled in UppASD, the model ends in another collinear order, 0.09 meV per spin below this order. That gain is 45.6% of the cooled state's energy. In that state the W–W pairs at 5.69 Å that are parallel in this order have a mean cosine of −1.00.", "In a classical Monte Carlo (UppASD) the cooled state orders at 1.1 K, against 1.6 K in mean field. Since that state isn't the collinear order that was calculated, neither of its temperatures is given as a value.", "The remaining notes are on the crystal's structure and ground state.", "The lowest calculated mixture of competing phases rests on the fitted energy of W, with which that metal's compounds are usually off by 0.1 eV for each of its atoms, and seldom by over 0.3. Alloys and other metal-rich compounds of W are left out in r²SCAN+U, and one of them might lower the mixture.", "The magnetic order is undecided, since the lowest states are too close to rank with confidence.", "The gap depends on the order: in r²SCAN+U and on the same k-points, another state, with opposed spins and no net moment, has a gap that is 0.08 eV wider."]}, "run_times": {"this_property": ["r²SCAN+U single point, 3 runs (36 atoms, spin-polarised): from 12 s (24 k-points) to 13 s (32 k-points) on 16 vCPUs (Intel Xeon), summing to 38 s.", "r²SCAN+U single point, 10 runs (spin-polarised): from 26 s (18 atoms, 75 k-points) to 55 s (36 atoms, 24 k-points) on 4 vCPUs (Intel Xeon), summing to 7.0 min.", "UppASD, classical Heisenberg Monte Carlo temperature scan with the model's ground state (2 spins and 16 couplings per cell, supercells of some thousands of spins): 22 s on 16 vCPUs (Intel Xeon).", "Together these used 44 vCPU-minutes."]}}